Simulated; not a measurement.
{"material": "Li on InAlAs₂(110)", "family": "semiconductors under one contact", "design": {"semiconductor": "InAlAs2", "face": "(110)", "contact": "Li"}, "name": "Li on InAlAs₂(110)", "semiconductor": "InAlAs2", "semiconductor_face": "(110)", "contact": "Li", "contact_structure": "bcc", "contact_space_group": "Im-3m", "spin": "none, so any magnetic order is left out", "terminating_element": null, "segregated_element": null, "method": "Periodic cells of alternating semiconductor and contact, each with two interfaces and its own orientation of the contact, which takes the strain. The learned potential PET-MAD chose each cell's endings and arrangement. Our DFT code then relaxed all but the semiconductor's middle in r²SCAN (PAW, 480 eV). A barrier joins r²SCAN's Fermi level to the bulk's HSE06 band edges through the electrostatic potential in that middle, with spin–orbit coupling in the valence edge. It and the interface energy are means of the cell's two interfaces. The interface energy is against the bulk semiconductor and the strained contact, whose strain energy is the learned potential's, at the chemical potentials given, which are in the middle of any range that is left free, and against the pure element for any added atoms. That with no reservoir has each cell at the potentials that favour it least, of those that the two crystals allow with the difference between the two mixed elements held as given. A relaxation has settled once its forces are under 0.12 eV/Å and the next step promises under 0.03 eV, or once they are under 0.35 eV/Å and two steps have gained under 0.03 eV.", "check_against_measurements": {"summary": "The calculated electron barriers were compared with 84 published values, for cleanly laid metals and a few silicides on 16 semiconductors, and their difference between two semiconductors under one contact was 0.42 eV off (root mean square), or 0.38 eV without two partly finished cases. Diamond, SiC, GaN and ZnO were then set aside, as their barriers had been 0.6 to 1.2 eV off in separate checks of changing the contact, and on the other eleven it was 0.30 eV off, against 0.58 eV for predicting none, with barriers that were 0.16 eV too low on average, and nearly 0.4 eV on ZnS, ZnTe and CdTe. The difference between two contacts on one III–V crystal was worse than predicting none, and so was that between two nitrides or other such compounds on Si or Ge. On Ge, counting a later comparison, six of the seven contacts that were calculated under 0.35 eV measure 0.49 to 0.60. The ordered alloys, InAs, GaSb, AlSb, AlP, BP, BAs, BeTe, CdSe, the polar faces of CdS, compound contacts on any of these but Si and Ge, hole barriers, interface energies and the effect of changing the face are unchecked.", "properties": {"electron barrier": {"bar": "missed, with an error in a change of 0.42 eV, against a bar of 0.40 and 1.50 for predicting no change, once two partly finished cases are counted", "least_change_taken_as_resolved": "0.45 eV"}}, "failed": {"a barrier's change between two contacts on one III–V crystal": "an error in a change of 0.22 eV, against a bar of 0.40 and 0.17 for predicting no change", "a barrier's change between two nitrides or other such compounds on Si or Ge": "an error in a change of 0.36 eV, against a bar of 0.40 and 0.26 for predicting no change"}}, "notes": ["arsenic's chemical potential is against its layers as r²SCAN relaxed them, which lie much further apart than in grey arsenic", "every interface is clean and at 0 K; the search lets the outer 3 to 4 Å of each crystal mix, which for a reactive metal can take up most or all of the contact, as that may be only 11 Å thick", "the search is short and can miss the lowest arrangement, and the barriers have no image lowering or band bending", "the k-mesh is shifted to leave out the zone's centre, so states at a band's very edge aren't sampled; a negative barrier means that the Fermi level lies in the band, and its size is rough", "VASP supplied the band edges' small steps from the k-mesh to the true extrema, and the spin–orbit shift", "the two mixed elements' chemical potentials differ as the energies of formation of InAs and AlAs do, or as nearly as the contact allows", "InAlAs₂ is an ordered crystal, which stands for the alloy with equal parts"], "caution": "Some of these results are doubtful; see the notes after them.", "electron_barrier_eV": -0.16, "hole_barrier_eV": 1.52, "hse06_band_gap_eV": 1.36, "interface_energy_J_per_m2": -3.33, "interface_energy_with_no_reservoir_J_per_m2": -2.97, "values_are": "means over the cells", "cells_without_a_result": 0, "barrier_standard_error_eV": 0.35, "barrier_standard_error_is": "from the difference between a cell's two interfaces", "chemical_potentials_against_the_elements_eV": {"In": -0.37, "Al": -0.85, "As": -0.37, "Li": 0.0}, "cells": [{"contact_face": "(110)", "contact_strains_percent": [-2.0, -2.4], "area_angstrom2": 49.0, "formula": "Al10As28In12Li36", "electron_barrier_eV": -0.16, "hole_barrier_eV": 1.52, "interface_energy_J_per_m2": -3.33, "rough_electron_barriers_at_the_semiconductors_upper_and_lower_faces_from_the_field_in_its_middle_eV": [0.19, -0.51], "depth_of_the_deepest_atom_whose_bonding_differs_from_the_bulks_angstrom": 4.1, "k_mesh": [4, 4, 1], "largest_force_eV_per_angstrom": 0.063, "relaxation_settled": true, "thickest_mixed_layer_angstrom": 5.6, "contact_atoms": 36, "contact_atoms_over_3.6_angstrom_from_the_semiconductors": 0, "structure_from_the_learned_potential": {"lattice_angstrom": [[0.0, 5.901, 0.0], [-8.311, 0.0, 0.0], [0.231, -2.323, 36.689]], "species": ["As", "As", "Li", "Li", "Li", "Li", "Li", "Li", "Li", "Li", "As", "As", "Li", "Li", "Li", "Li", "As", "As", "In", "In", "Al", "Al", "As", "As", "As", "As", "In", "In", "Al", "As", "Al", "As", "As", "As", "In", "In", "Al", "As", "Al", "As", "As", "As", "In", "In", "Al", "As", "Al", "As", "As", "As", "In", "In", "Al", "Al", "As", "As", "Li", "Li", "As", "As", "Li", "Li", "Li", "Li", "Li", "Li", "Li", "As", "Li", "As", "Li", "Li", "In", "In", "Li", "Li", "Li", "Li", "Li", "Li", "Li", "Li", "Li", "Li", "Li", "Li"], "cartesian_positions_angstrom": [[-4.157, 4.772, -14.163], [-8.288, 4.771, -14.12], [-2.073, 3.296, -14.253], [-6.215, 3.239, -13.972], [-2.074, 6.17, -14.643], [-6.216, 5.471, -12.785], [-4.22, 1.379, -13.485], [-8.223, 1.361, -13.439], [0.078, 3.464, -11.803], [-4.215, 3.461, -11.813], [-2.071, 1.892, -12.007], [-6.222, 1.791, -11.734], [-6.223, 5.994, -9.607], [-2.062, 5.106, -12.344], [-3.993, 0.7, -10.93], [-0.152, 0.704, -10.913], [-4.09, 4.604, -9.39], [-0.045, 4.602, -9.389], [-2.069, 2.901, -9.45], [-6.223, 3.039, -9.317], [-0.035, 5.867, -7.25], [-4.118, 5.868, -7.251], [-2.077, 1.361, -7.33], [-6.232, 1.323, -7.316], [-4.156, 4.554, -5.194], [0.0, 4.554, -5.194], [-6.233, 2.951, -5.194], [-2.078, 2.951, -5.194], [-4.156, 0.0, -3.117], [-6.233, 1.348, -3.117], [0.0, 0.0, -3.117], [-2.078, 1.348, -3.117], [-4.156, 4.554, -1.039], [0.0, 4.554, -1.039], [-6.233, 2.951, -1.039], [-2.078, 2.951, -1.039], [-4.156, 0.0, 1.039], [-6.233, 1.348, 1.039], [0.0, 0.0, 1.039], [-2.078, 1.348, 1.039], [-4.156, 4.554, 3.117], [0.0, 4.554, 3.117], [-6.233, 2.951, 3.117], [-2.078, 2.951, 3.117], [-4.156, 0.0, 5.194], [-6.233, 1.348, 5.194], [0.0, 0.0, 5.194], [-2.078, 1.348, 5.194], [-8.32, 4.563, 7.288], [-4.154, 4.575, 7.307], [-2.087, 2.951, 7.25], [-6.232, 2.968, 7.23], [-8.325, 5.985, 9.322], [-4.154, 5.991, 9.36], [-2.08, 1.474, 9.458], [-6.242, 1.473, 9.416], [-6.216, 3.795, 10.32], [-2.113, 3.8, 10.343], [-8.334, 4.729, 11.488], [-4.153, 4.728, 11.567], [-8.257, 2.204, 11.739], [-2.105, 0.375, 11.718], [-6.241, 0.306, 11.574], [-4.23, 2.172, 11.876], [-6.294, 4.208, 13.11], [-2.027, 4.109, 13.176], [0.006, 0.267, 13.592], [-2.125, 1.711, 14.011], [-4.184, 6.1, 13.841], [-6.272, 1.734, 13.608], [-8.201, 2.775, 14.888], [-4.4, 2.777, 14.854], [-6.494, 6.116, 15.899], [-1.38, -0.078, 15.989], [-2.21, 2.774, 16.656], [-1.873, 5.72, 18.853], [-5.483, 2.484, 17.848], [-8.098, 1.434, 17.898], [-3.98, -0.402, 17.015], [-7.951, 4.346, 17.438], [-3.515, 3.554, 19.934], [-4.01, 6.718, 20.512], [-5.963, 5.467, 18.895], [-0.098, 3.51, 20.1], [-5.992, 3.279, 21.172], [0.354, 0.716, 20.662]]}, "structure_relaxed_in_r2scan": {"lattice_angstrom": [[0.0, 5.901, 0.0], [-8.311, 0.0, 0.0], [0.262, -2.328, 36.589]], "species": ["As", "As", "Li", "Li", "Li", "Li", "Li", "Li", "Li", "Li", "As", "As", "Li", "Li", "Li", "Li", "As", "As", "In", "In", "Al", "Al", "As", "As", "As", "As", "In", "In", "Al", "As", "Al", "As", "As", "As", "In", "In", "Al", "As", "Al", "As", "As", "As", "In", "In", "Al", "As", "Al", "As", "As", "As", "In", "In", "Al", "Al", "As", "As", "Li", "Li", "As", "As", "Li", "Li", "Li", "Li", "Li", "Li", "Li", "As", "Li", "As", "Li", "Li", "In", "In", "Li", "Li", "Li", "Li", "Li", "Li", "Li", "Li", "Li", "Li", "Li", "Li"], "cartesian_positions_angstrom": [[-4.143, 4.776, -14.072], [-8.281, 4.806, -13.993], [-2.064, 3.293, -14.264], [-6.217, 3.259, -14.011], [-2.056, 6.09, -14.675], [-6.195, 5.476, -12.737], [-4.213, 1.423, -13.66], [-8.216, 1.428, -13.605], [0.076, 3.431, -11.814], [-4.197, 3.429, -11.844], [-2.062, 1.908, -12.019], [-6.215, 1.821, -11.728], [-6.226, 6.056, -9.654], [-2.075, 5.101, -12.365], [-4.001, 0.663, -11.073], [-0.115, 0.61, -11.126], [-4.087, 4.641, -9.383], [-0.05, 4.642, -9.376], [-2.065, 2.885, -9.5], [-6.224, 3.07, -9.339], [-0.032, 5.883, -7.262], [-4.11, 5.881, -7.264], [-2.072, 1.38, -7.315], [-6.226, 1.336, -7.298], [-4.156, 4.554, -5.194], [0.0, 4.554, -5.194], [-6.233, 2.951, -5.194], [-2.078, 2.951, -5.194], [-4.156, 0.0, -3.117], [-6.233, 1.348, -3.117], [0.0, 0.0, -3.117], [-2.078, 1.348, -3.117], [-4.156, 4.554, -1.039], [0.0, 4.554, -1.039], [-6.233, 2.951, -1.039], [-2.078, 2.951, -1.039], [-4.156, 0.0, 1.039], [-6.233, 1.348, 1.039], [0.0, 0.0, 1.039], [-2.078, 1.348, 1.039], [-4.156, 4.554, 3.117], [0.0, 4.554, 3.117], [-6.233, 2.951, 3.117], [-2.078, 2.951, 3.117], [-4.156, 0.0, 5.194], [-6.233, 1.348, 5.194], [0.0, 0.0, 5.194], [-2.078, 1.348, 5.194], [-8.322, 4.559, 7.267], [-4.152, 4.571, 7.284], [-2.087, 2.95, 7.264], [-6.232, 2.972, 7.245], [-8.322, 5.965, 9.335], [-4.162, 5.966, 9.372], [-2.084, 1.44, 9.416], [-6.242, 1.433, 9.362], [-6.23, 3.661, 10.479], [-2.118, 3.724, 10.435], [-8.339, 4.729, 11.486], [-4.166, 4.733, 11.56], [-8.368, 2.243, 11.946], [-2.109, 0.354, 11.696], [-6.245, 0.326, 11.566], [-4.151, 2.219, 12.055], [-6.308, 4.243, 13.217], [-2.033, 4.176, 13.305], [0.011, 0.252, 13.613], [-2.125, 1.718, 13.908], [-4.186, 6.112, 13.832], [-6.273, 1.748, 13.596], [-8.243, 2.727, 14.916], [-4.422, 2.725, 14.976], [-6.488, 6.237, 15.933], [-1.388, -0.007, 16.009], [-2.264, 2.718, 16.885], [-1.852, 5.701, 18.875], [-5.486, 2.434, 17.979], [-8.144, 1.461, 17.957], [-3.996, -0.46, 17.062], [-7.922, 4.312, 17.3], [-3.518, 3.638, 19.94], [-4.006, 6.768, 20.462], [-6.007, 5.46, 18.927], [0.017, 3.719, 20.067], [-5.937, 3.32, 21.154], [0.371, 0.882, 20.626]]}}], "notes_on_the_results": {"notes": ["in cell 1 the two interfaces together are rich in the semiconductor's anions, as the search could choose among a face's endings and add atoms; a real contact with fewer to draw on could have another barrier", "in cell 1 none of the contact's atoms is clear of the semiconductor's, so the Fermi level is the reacted layer's, which needn't be a metal", "at electron barriers under 0.08 eV the Fermi level is inside r²SCAN's own conduction band, whose electrons may hold the barrier up", "in its cell the two crystals have mixed, so the interface isn't abrupt: the barrier there is that of the mixed layer found, and not of the contact's own crystal and face, and the interface energy includes the heat of that reaction, as far as this thin cell and short search let it go", "the search could add or remove atoms at the chemical potentials given, as if from a reservoir, and the interface energy includes what that gained; had the two crystals been their only source, with pure elements left over or the alloy's proportions shifted, the same cells would give −2.97 J/m², or less if those elements reacted in turn", "in cell 1 the thin contact has sheared, changed its structure or lost its order, as most atoms in its middle have left its crystal's sites, and the interface energy includes what that gained"]}, "run_times": ["structure search with the learned potential PET-MAD, 4 runs (86 to 127 atoms): 408 to 637 s each on 16 vCPUs (AMD EPYC, Intel Xeon).", "r²SCAN relaxation in our DFT code (86 atoms): 67 s on 16 vCPUs (AMD EPYC).", "r²SCAN single point in our DFT code (86 atoms): 198 s on 16 vCPUs (AMD EPYC)."]}